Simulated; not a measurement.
{"formula": "AlHI", "space_group": "P-1", "property": "refractive index and optical absorption", "method": {"name": "r²SCAN+rVV10 by independent particles, moved to HSE06's gap, without excitons, local fields, phonons or spin–orbit coupling", "program": "dft", "known_error": "In our tests on 54 crystals with direct gaps over 1.2 eV, it missed the refractive index measured below the gap by 3% on average, while Abbe numbers were about a quarter too high, and absorption near the edge was often only half the measured."}, "notes": ["Local fields would lower the index and the absorption most for light polarised perpendicular to its layers. In our tests on four layered semiconductors, that index less the one within the layers was 0.2 to 0.6 too high, so a large birefringence may be half the real one, and a small one many times too small or of the wrong sign. If p, d or f levels of I form a band edge, spin–orbit coupling mixes them, which can shrink the spread between polarisations.", "The onsets share the error of HSE06's gap. In our tests on 150 semiconductors to which it gave 1 to 4 eV, HSE06 missed the measured gap by 0.3 eV on average, and was up to about 1 eV too narrow in ionic ones.", "Coordinates of k are in the reciprocal axes of the conventional cell.", "The remaining notes are on the crystal's structure and ground state.", "The gap in r²SCAN+rVV10 is typically 20 to 30% too narrow, by our tests."], "structure": {"cell": {"a": 4.469, "b": 5.699, "c": 6.522, "alpha": 103.58, "beta": 95.81, "gamma": 110.01}, "sites": [["Al", "2i", 0.1913, 0.3773, 0.007], ["H", "2i", 0.4433, 0.3437, 0.8401], ["I", "2i", 0.2789, 0.1344, 0.2862]], "relaxed_in": "r²SCAN+rVV10", "starting_structure": "a calculated one from the Alexandria database"}, "values": {"refractive_index_at_long_wavelengths": 2.18, "electronic_permittivity": 4.77, "refractive_index_at_589_nm": 2.31, "refractive_index_at_589_nm_by_polarisation": {"at 38° from c": 2.12, "at 41° from a": 2.33, "at 20° from b": 2.46}, "birefringence_at_long_wavelengths": 0.281, "birefringence_at_589_nm": 0.336, "abbe_number": 12, "onset_of_direct_absorption_at_1_per_μm_eV": 3.3, "onset_above_band_gap_eV": 0.39, "onset_of_direct_absorption_at_10_per_μm_eV": 3.71, "direct_absorption_at_589_nm_per_μm": 0, "efficiency_of_an_ideal_solar_cell_0.5_μm_thick_by_direct_absorption_percent": 1.9}, "ground_state": {"method": "r²SCAN+rVV10", "program": "dft", "energy_above_hull_meV_per_atom": 71, "magnetic_order": "none"}, "notes_on_the_results": {"notes": ["Every transition is moved up by 0.42 eV, which makes the least direct gap 3.27 eV, as in HSE06. The band gap in HSE06 is 2.92 eV, and without phonons nothing is absorbed between the two.", "The transition across r²SCAN+rVV10's least direct gap, at a point near k = (0.01, 0.33, −0.25), is allowed: its Kane energy 2|p|²/m is 1.86 eV, as a mean over polarisations.", "Some polarisation reaches 1 per μm at 3.27 eV, and at 3.93 eV all of them do, a spread of 0.66 eV. The first polarisation lies at 22° from b and the last nearly perpendicular to the ab plane, 87° apart.", "Up to 10 eV, the mean ε₂, smoothed by 0.1 eV, has peaks of 5.0 at 4.4 eV, 6.7 at 5.0 eV, 6.3 at 6.4 eV and 6.4 at 7.8 eV.", "Sunlight (AM1.5G) offers 2.3 mA/cm² above the band gap of 2.92 eV, of which a film 500 nm thick on a mirror, with no reflection at its front, absorbs 0.8 by direct transitions. With only the radiative loss of a perfect absorber with that gap, a film's efficiency would be 1.9%. With so indirect a gap a real film also absorbs with a phonon's help, as silicon does, and could be far more efficient."]}, "run_times": {"this_property": ["HSE06 single point with band energies (6 atoms, 60 k-points, bands at 6 k-points): 9 s on 16 vCPUs (Intel Xeon).", "r²SCAN+rVV10 single point with independent-particle optics (6 atoms, 120 k-points, 49 bands, k·p interpolation between the k-points): 69 s on 4 vCPUs (Intel Xeon).", "r²SCAN+rVV10 single point with independent-particle optics (6 atoms, 120 k-points, 1 k-point for the optics, 13 empty bands): 32 s on 4 vCPUs (Intel Xeon).", "Together these used 9.1 vCPU-minutes."]}}